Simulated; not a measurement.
{"formula": "CaLaN", "space_group": "P3m1", "property": "electric field gradients and quadrupole couplings", "method": {"name": "r²SCAN+rVV10", "program": "dft", "known_error": "In our tests on 74 crystals, 83 quadrupole couplings of various elements lay typically 10% from the measured ones, and within 25% four times in five, though small ones can be far off."}, "notes": ["The gradients are for atoms at rest. Vzz is the tensor's principal value of largest size. A coupling is the size of eQVzz/h, for the isotope's tabulated quadrupole moment Q (Stone, IAEA, INDC(NDS)-0833, 2021)."], "caution": "Some of these results are doubtful; see the notes after them.", "structure": {"cell": {"a": 3.606, "c": 6.44}, "sites": [["Ca", "1a", 0, 0, 0], ["La", "1b", "1/3", "2/3", 0.4321], ["N", "1c", "2/3", "1/3", 0.2276]], "relaxed_in": "r²SCAN+rVV10", "starting_structure": "a calculated one from the Alexandria database"}, "values": {"sites": {"Ca": {"Vzz_1e21_V_per_m2": -1.83, "asymmetry": 0.0, "isotope": "43Ca", "quadrupole_coupling_size_MHz": 1.81, "highest_NQR_line_MHz": 0.388}, "La": {"Vzz_1e21_V_per_m2": -14.9, "asymmetry": 0.0, "isotope": "139La", "quadrupole_coupling_size_MHz": 74.4, "highest_NQR_line_MHz": 15.9}, "N": {"Vzz_1e21_V_per_m2": 0.92, "asymmetry": 0.0, "Vzz_axis": "along c", "isotope": "14N", "quadrupole_coupling_size_MHz": 0.454, "highest_NQR_line_MHz": 0.341}}}, "ground_state": {"method": "r²SCAN+rVV10", "program": "dft", "energy_above_hull_meV_per_atom": 106, "magnetic_order": "none"}, "notes_on_the_results": {"notes": ["By Löwdin's projections, N's p orbital along the axis of Vzz holds 1.37 electrons, and the two across it 1.39 each on average. These counts move charge from anions to cations, so they compare only between sites with like neighbours, and to about 0.03 electron. In our tests an imbalance of under 0.2 electron followed the gradient poorly.", "At Ca and La, a coarser mesh of k-points may change the gradient by up to a quarter, or by 0.04 × 10²¹ V/m² where it is small.", "The remaining notes are on the crystal's structure and ground state.", "Another structure of this formula, one from Alexandria in space group P4/nmm, lies 49 meV per atom below the crystal."]}, "run_times": {"this_property": ["r²SCAN+rVV10 single point with electric field gradients, 2 runs (3 atoms): 19 s (6,591 k-points) and 27 s (17,298 k-points) on 16 vCPUs (Intel Xeon).", "r²SCAN+rVV10 single point (3 atoms, 3,564 k-points): 44 s on 4 vCPUs (Intel Xeon).", "Together these used 15 vCPU-minutes."]}}